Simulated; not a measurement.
{"formula": "RbBa2PuI8", "space_group": "P2/m", "property": "Bader charges", "method": {"name": "r²SCAN+U (U = 1 eV on Pu), with Bader's analysis of the density", "program": "our DFT code", "known_error": "In our tests on over 100 crystals, our DFT code's and VASP's mean charges of an element differed by 0.01 e in the median, and by about 0.3 e at most, in perchlorates, where our DFT code's match a calculation with all the electrons."}, "notes": ["Sites are numbered by element in the order of the structure's list, and are given only where an element's atoms differ by 0.05 e or more.", "A Bader charge is not an oxidation state: in a salt it's usually smaller, and in an alloy it also counts how the atoms share the space.", "Our own script averages the atoms' charges, and gives any maximum of the density on a bond between two like atoms of a non-metal or metalloid to those atoms.", "The values leave out spin–orbit coupling.", "The remaining notes are on the crystal's structure and ground state.", "r²SCAN+U can choose the wrong magnetic order, or give one to a crystal that really has none."], "caution": "The crystal's structure or ground state is in some doubt; see the notes after the results.", "structure": {"cell": {"a": 7.657, "b": 10.433, "c": 7.927, "beta": 90.1}, "sites": [["Rb", "1a", 0, 0, 0], ["Ba", "2l", 0.5, 0.2511, 0.5], ["Pu", "1b", 0, 0.5, 0], ["I", "2m", 0.2532, 0, 0.3725], ["I", "2n", 0.2361, 0.5, 0.3317], ["I", "4o", 0.2402, 0.2875, 0.8563]], "relaxed_in": "r²SCAN+U (U = 1 eV on Pu)", "starting_structure": "a calculated one from the Alexandria database"}, "values": {"mean_charges_e": {"Rb": 0.84, "Ba": 1.54, "Pu": 1.83, "I": -0.72}, "charges_of_unlike_sites_e": {"I1": -0.77, "I2": -0.72, "I3": -0.7}, "mean_basin_volumes_Å3": {"Rb": 30.4, "Ba": 30.8, "Pu": 23.3, "I": 59.5}}, "ground_state": {"method": "r²SCAN+U", "program": "our DFT code", "energy_above_hull_meV_per_atom": 63, "magnetic_order": "ferromagnetic", "kind_of_order_is_decided_in_this_method": false}, "notes_on_the_results": {"notes": ["The basins leave out 7% of the cell, where the density is under 0.001 electrons per bohr³.", "The remaining notes are on the crystal's structure and ground state.", "The ground state's moments on plutonium are the spins alone, without the orbital moments that spin–orbit coupling brings. The real moments on plutonium, and their order, may be quite different, or they may vanish.", "The magnetic order is undecided, since the lowest states are too close to rank with confidence. The spins lie 7.7 Å or more apart and hardly couple, so they would be paramagnetic at all but the lowest temperatures.", "The gap depends on the order: in r²SCAN+U and on the same k-points, another state, with opposed spins and no net moment, has a gap that is 0.08 eV wider."]}, "run_times": {"this_property": ["Our DFT code, r²SCAN+U single point with Bader charges (12 atoms, 64 k-points, spin-polarised): 90 s on 16 vCPUs (Intel Xeon)."]}}